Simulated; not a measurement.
{"formula": "SrMn3(CO3)4", "space_group": "R32", "property": "effective masses", "method": {"name": "r²SCAN+U without spin–orbit coupling or phonons, as the bare bands' conductivity masses, averaged over each edge's carriers at 300 K", "program": "The DFT code and BoltzTraP2 26.3.1"}, "notes": ["A carrier's mass is the harmonic mean over directions.", "The distance to the next band is the least at one k-point, among the states within 0.1 eV of the edge.", "The masses are averaged over magnetic domains.", "The moments are held in their order, which a real crystal may have lost at 300 K. Another order, even of nearly the same energy, can halve or double a heavy mass.", "These masses can depend strongly on the U, and with the same U two codes differed by a quarter in one of our tests. Real carriers in such a crystal may hop as small polarons, which are left out.", "The remaining notes are on the crystal's structure and ground state.", "In our tests on oxides of divalent Mn or Ni, the gap in r²SCAN with a U was mostly too narrow, by up to 1.8 eV.", "r²SCAN+U can choose the wrong magnetic order, or give one to a crystal that really has none."], "caution": "Some of these results are doubtful; see the notes after them.", "structure": {"cell": {"a": 9.816, "c": 8.2}, "sites": [["Sr", "3a", 0, 0, 0], ["Mn", "9d", 0.5389, 0, 0], ["C", "3b", 0, 0, 0.5], ["C", "9e", 0.4577, 0, 0.5], ["O", "9e", 0.5896, 0, 0.5], ["O", "9e", 0.8688, 0, 0.5], ["O", "18f", 0.0043, 0.207, 0.1828]], "relaxed_in": "r²SCAN+U (U = 1.7 eV on Mn)", "starting_structure": "a calculated one from the Alexandria database"}, "values": {"electron_mass_mₑ": 1.7, "electron_masses_by_direction_mₑ": {"in the ab plane": 1.4, "along c": 3.0}, "electron_density_of_states_mass_mₑ": 2.6, "effective_density_of_conduction_states_at_300_K_per_cm3": 1e+20, "distance_to_the_next_conduction_band_of_its_spin_eV": 0.07, "hole_mass_mₑ": 7.1, "hole_masses_by_direction_mₑ": {"in the ab plane": 7.5, "along c": 6.4}, "hole_density_of_states_mass_mₑ": 8.3, "effective_density_of_valence_states_at_300_K_per_cm3": 6e+20, "distance_to_the_next_valence_band_of_its_spin_eV": 0.01}, "ground_state": {"method": "r²SCAN+U", "program": "dft", "energy_above_hull_meV_per_atom": 20, "magnetic_order": "antiferromagnetic"}, "notes_on_the_results": {"notes": ["The magnetic cell is twice as large as the crystal's primitive cell. That folds the bands, so the next band can be the same one, brought from another wavevector."], "on_the_method": {"known_error": "We have no test on magnets or on bands as narrow as its holes', whose masses depend strongly on the functional and the U, and whose real carriers often hop as small polarons."}}, "run_times": {"this_property": ["r²SCAN+U single point with band energies, 5 runs (40 atoms, 88 k-points, spin-polarised): from 2.4 min (bands at 42 k-points) to 6.1 min (bands at 320 k-points) on 16 vCPUs (AMD EPYC), summing to 25 min.", "BoltzTraP2, band interpolation and Boltzmann transport (40 atoms, 18 bands, 544 irreducible k-points): 7 s on 4 vCPUs (AMD EPYC).", "Together these used 6.6 vCPU-hours."]}}